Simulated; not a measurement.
{"reaction": "B(NHtBu)3 → B(NH2)(NHtBu)2 + Me2C=CH2", "what": "Loss of an alkene from NHtBu in tris(tert-butylamino)borane, in the gas", "ligands": {"NHtBu": "tert-butylamido", "NH2": "amido"}, "about": "Each species is calculated as one uncharged molecule in vacuum, in its lowest form found, whatever its form in a real solid, liquid or vapour. Molecules are chosen to fill series, and some have never been made.", "series": ["Loss of an alkene from NHtBu in M(NHtBu)3, in the gas", "Loss of an alkene from X in BX3, in the gas", "Loss of an alkene from NHtBu in B(NHtBu)Z2, in the gas"], "method": {"program": "The DFT code, in Gaussian basis sets, with all electrons and scalar relativity (X2C).", "structures": "Shapes, conformers and spins were searched with the learned potential OrbMol-v2. The lowest few of each spin were then relaxed in PBE0-D3(BJ), which also gave the harmonic vibrations. That used x2c-TZVPPall on C and H, and the energies' basis on other atoms.", "energies": "Single points on those structures, each with a search for lower electronic states, in x2c-TZVPPall (quadruple zeta from K on) with added diffuse functions, and with no counterpoise correction. Open shells are unrestricted, and so is a singlet where that lowers it. Each species has the spin that is lowest in ωB97M-V, which is the main method. ωB97M(2) is a double hybrid.", "CCSD(T)": "On restricted Hartree–Fock orbitals, in x2c-TZVPPall, plus MP2's change on going to x2c-QZVPPall with added diffuse functions. Hf to Hg instead have cc-pwCVTZ-PP and cc-pwCVQZ-PP, with core potentials. The valence is correlated, with any shells just under it, and the rest is frozen. It isn't extrapolated to a complete basis.", "thermal_terms": "An ideal gas at 1 bar, of rigid rotors with PBE0-D3(BJ)'s unscaled harmonic vibrations. The entropy of modes under about 100 cm⁻¹ is damped by Grimme's formula. Only one conformer counts, so entropies and free energies of floppy molecules are rough. All the methods share these terms, and the spin–orbit shift.", "charges_and_bond_orders": "Intrinsic charges and spin populations come from the DFT code's own form of intrinsic atomic orbitals, and bond orders are Wiberg–Mayer indices in similar orbitals.", "spin_orbit_coupling": "Only degenerate radicals' first-order lowering is counted, from their PBE0 orbitals, or for a free atom from the DFT code's built-in PBE atom."}, "check_against_measurements": "This kind of step is unchecked, as the check had no such case. On 16 measured enthalpies of reductive elimination (of H2, CH4, SiH4 or a halogen, mostly from groups 13 and 14), ωB97M-V is off by a mean of 11 kJ/mol (3.7%), and passes the marks that were set beforehand.", "check_of_the_search": "Of 139 random reactions that were searched again, with 2.5 times the effort and other random starts, 0 of 263 species and 2 of 32 saddles came out over 4 kJ/mol lower. The largest fall in a barrier was 41 kJ/mol (13%). The reaction enthalpies moved by a mean of 0.1 kJ/mol (0.04%). That leaves out 1 whose repeat hadn't ended.", "products_less_reactants": {"enthalpy_at_298_K_kJ_per_mol": {"ωB97M-V": 57.6, "PBE0-D3(BJ)": 62.5, "r²SCAN-D4": 55.4, "ωB97M(2)": 59.5, "CCSD(T)": 57.0}, "agreement": "The 5 values agree on its sign. They span 7 kJ/mol, or 12% of ωB97M-V's.", "its_parts_kJ_per_mol": {"ωB97M-V electronic energy": 67.2, "spin–orbit shift": 0.0, "PBE0-D3(BJ) zero-point energy": -12.7, "heating to 298 K": 3.1}, "PBE0-D3(BJ)_entropy_at_298_K_J_per_mol_K": 209, "ωB97M-V_Gibbs_energy_at_1_bar_kJ_per_mol": {"298 K": -5, "500 K": -49, "700 K": -93}, "D3(BJ)_dispersion's_part_of_PBE0's_value_kJ_per_mol": 22.1}, "barrier": {"path": "One step, in the reactant's spin, in which a hydrogen moves from the alkyl group's second carbon to the ligand's donor atom, whose bond to that group breaks. No other mechanism was searched, and one may be faster.", "search": "It's the lowest found in 48 tries with the learned potential OrbMol-v2, refined in PBE0-D3(BJ). Only the potential's own saddle, which lies close by, was followed downhill to both sides.", "check_against_measurements": "This kind of step is unchecked, as the check had no such case. A check on 9 measured activation energies (of β-hydride elimination from alkyls of B, Al and Ga, and of the decay of SiH4, Si2H6 and GeH4) missed its marks, as only 5 gave a saddle in PBE0. With ωB97M-V added for such saddles, 9 of the same cases give one, and ωB97M-V is off by a mean of 10 kJ/mol (6.3%), and most on Si2H6, whose saddle lies under its products. Its changes between like molecules are 83% off, and too few are clear for a verdict.", "from_the_separate_reactants_to_the_saddle_without_tunnelling": {"enthalpy_at_298_K_kJ_per_mol": {"ωB97M-V": 280.9, "PBE0-D3(BJ)": 275.5, "r²SCAN-D4": 272.3, "ωB97M(2)": 283.9, "CCSD(T)": 283.5}, "agreement": "The 5 values agree on its sign. They span 12 kJ/mol, or 4% of ωB97M-V's.", "its_parts_kJ_per_mol": {"ωB97M-V electronic energy": 295.4, "spin–orbit shift": 0.0, "PBE0-D3(BJ) zero-point energy": -12.2, "heating to 298 K": -2.2}, "PBE0-D3(BJ)_entropy_at_298_K_J_per_mol_K": -8, "ωB97M-V_Gibbs_energy_at_1_bar_kJ_per_mol": {"298 K": 283, "500 K": 285, "700 K": 286}, "D3(BJ)_dispersion's_part_of_PBE0's_value_kJ_per_mol": -4.4}, "saddle_in_PBE0-D3(BJ)": {"imaginary_wavenumber_cm⁻¹": 983, "breaking": [{"bond": "C–H", "length_Å": 1.72, "order": 0.28}, {"bond": "N–C", "length_Å": 1.578, "order": 0.81}], "forming": [{"bond": "N–H", "length_Å": 1.133, "order": 0.56}], "moving_hydrogen's_intrinsic_charge_e": 0.3, "centre's_intrinsic_charge_e": 0.4, "atoms_Å": "B 0.000 0.000 0.000; C 2.776 -1.375 -0.750; C 2.049 -0.324 -1.588; C 3.071 0.677 -2.113; C 1.354 -0.985 -2.780; N 1.095 0.417 -0.774; H 3.311 -0.896 0.072; H 2.087 -2.101 -0.316; H 3.499 -1.921 -1.359; H 3.585 1.169 -1.285; H 2.581 1.445 -2.716; H 3.818 0.179 -2.733; H 0.604 -1.713 -2.467; H 2.079 -1.506 -3.409; H 0.848 -0.230 -3.384; H 1.259 1.417 -0.737; C 1.166 1.030 2.526; C 0.170 1.935 1.827; C 0.722 3.021 0.926; C -0.860 2.474 2.801; N -0.661 1.129 0.754; H 0.690 0.200 3.057; H 1.886 0.623 1.817; H 1.717 1.626 3.255; H -0.505 2.085 0.167; H 1.787 2.883 0.713; H 0.584 4.019 1.348; H -0.355 3.083 3.551; H -1.577 3.114 2.282; H -1.402 1.677 3.322; H -1.605 0.934 1.062; C -1.555 -3.424 0.535; C -1.620 -1.921 0.785; C -2.953 -1.396 0.251; C -1.517 -1.677 2.288; N -0.492 -1.323 0.069; H -0.615 -3.835 0.910; H -1.629 -3.642 -0.533; H -2.376 -3.935 1.039; H -3.791 -1.889 0.749; H -3.066 -0.322 0.410; H -3.031 -1.580 -0.822; H -0.567 -2.056 2.669; H -1.578 -0.618 2.540; H -2.329 -2.187 2.811; H -0.038 -1.984 -0.535"}}, "rates": {"method": "Transition-state theory for this one path, with no tunnelling or recrossing. It's capped where the step or its reverse would outrun the collisions of hard spheres 5 Å across. It's the forward rate alone, in the high-pressure limit, so a small molecule at a reactor's pressure can be far slower, and a surface far faster. The rates aren't checked against measurements, and an error of 10 kJ/mol changes one 8-fold at 300 °C. The methods share their entropies, whose error can be tenfold too, and isn't in the spread.", "200 °C": {"log10_of_the_rate_per_s": {"ωB97M-V": -18.4, "PBE0-D3(BJ)": -17.8, "r²SCAN-D4": -17.5, "ωB97M(2)": -18.7, "CCSD(T)": -18.7}, "spread_across_methods_in_powers_of_ten": 1.3, "in_ωB97M-V": {"set_by": "the saddle", "ΔH_kJ_per_mol": 280, "log10_of_the_prefactor_of_exp(−ΔH/RT)_per_s": 12.5}}, "300 °C": {"log10_of_the_rate_per_s": {"ωB97M-V": -12.9, "PBE0-D3(BJ)": -12.4, "r²SCAN-D4": -12.1, "ωB97M(2)": -13.2, "CCSD(T)": -13.2}, "spread_across_methods_in_powers_of_ten": 1.1, "in_ωB97M-V": {"set_by": "the saddle", "ΔH_kJ_per_mol": 280, "log10_of_the_prefactor_of_exp(−ΔH/RT)_per_s": 12.6}}, "400 °C": {"log10_of_the_rate_per_s": {"ωB97M-V": -9.1, "PBE0-D3(BJ)": -8.6, "r²SCAN-D4": -8.4, "ωB97M(2)": -9.3, "CCSD(T)": -9.2}, "spread_across_methods_in_powers_of_ten": 0.9, "in_ωB97M-V": {"set_by": "the saddle", "ΔH_kJ_per_mol": 279, "log10_of_the_prefactor_of_exp(−ΔH/RT)_per_s": 12.6}}}, "species": [{"species": "B(NHtBu)3", "name": "tris(tert-butylamino)borane", "formula": "C12H30BN3", "spin": "singlet", "starts_relaxed": {"by the learned potential": 48, "by DFT, until clearly higher": 1}, "in_PBE0-D3(BJ)": {"bonds_to_the_centre": [{"ligand": "NHtBu", "count": 3, "distances_Å": {"B–N": 1.433}, "bond_order": 1.14, "relaxed_force_constant_N_per_m": 532, "ligand's_intrinsic_charge_e": -0.12}], "angles_degrees": {"N–B–N": [120]}, "centre's_charge_e": {"intrinsic": 0.37, "Bader": 2.26}, "dipole_moment_D": 0.01, "highest_filled_level_eV": -6.05, "orbital_gap_eV": 5.78, "zero_point_energy_kJ_per_mol": 1106.8, "entropy_at_298_K_J_per_mol_K": 606, "strongest_harmonic_infrared_bands_[cm⁻¹,km/mol]": [[1331, 280], [1416, 153], [1533, 765], [3041, 146], [3132, 162]], "atoms_Å": "B 0.000 0.000 0.000; C 2.549 -1.697 -0.737; C 2.089 -0.479 -1.536; C 3.307 0.385 -1.847; C 1.467 -0.923 -2.863; N 1.171 0.338 -0.754; H 3.050 -1.377 0.179; H 1.707 -2.327 -0.451; H 3.248 -2.299 -1.322; H 3.787 0.716 -0.924; H 3.016 1.268 -2.423; H 4.041 -0.171 -2.433; H 0.611 -1.584 -2.716; H 2.195 -1.465 -3.472; H 1.122 -0.055 -3.427; H 1.427 1.308 -0.759; C 1.430 1.763 2.185; C 0.057 2.095 1.600; C 0.166 3.282 0.638; C -0.873 2.493 2.742; N -0.529 0.927 0.956; H 1.339 0.960 2.918; H 2.121 1.430 1.411; H 1.859 2.638 2.678; H -0.810 3.508 0.207; H 0.853 3.081 -0.186; H 0.532 4.171 1.157; H -0.489 3.366 3.272; H -1.867 2.741 2.361; H -0.971 1.674 3.459; H -1.473 0.764 1.252; C -1.725 -3.394 -0.013; C -1.634 -1.988 0.573; C -3.024 -1.348 0.495; C -1.186 -2.097 2.029; N -0.655 -1.255 -0.219; H -0.753 -3.891 0.033; H -2.047 -3.357 -1.057; H -2.445 -4.001 0.539; H -3.761 -1.954 1.027; H -3.042 -0.351 0.937; H -3.337 -1.255 -0.546; H -0.225 -2.611 2.087; H -1.064 -1.113 2.482; H -1.917 -2.659 2.615; H -0.412 -1.738 -1.063"}}, {"species": "B(NH2)(NHtBu)2", "name": "aminobis(tert-butylamino)borane", "formula": "C8H22BN3", "spin": "singlet", "starts_relaxed": {"by the learned potential": 40, "by DFT, until clearly higher": 2}, "in_PBE0-D3(BJ)": {"bonds_to_the_centre": [{"ligand": "NH2", "count": 1, "distances_Å": {"B–N": 1.43}, "bond_order": 1.15, "relaxed_force_constant_N_per_m": 533, "ligand's_intrinsic_charge_e": -0.15}, {"ligand": "NHtBu", "count": 2, "distances_Å": {"B–N": 1.434}, "bond_order": 1.14, "relaxed_force_constant_N_per_m": 530, "ligand's_intrinsic_charge_e": -0.13}], "angles_degrees": {"N–B–N": [117, 121, 122]}, "centre's_charge_e": {"intrinsic": 0.4, "Bader": 2.27}, "dipole_moment_D": 0.23, "highest_filled_level_eV": -6.05, "orbital_gap_eV": 5.78, "zero_point_energy_kJ_per_mol": 810.8, "entropy_at_298_K_J_per_mol_K": 525, "strongest_harmonic_infrared_bands_[cm⁻¹,km/mol]": [[1324, 170], [1418, 104], [1532, 450], [1631, 187], [3133, 164]], "atoms_Å": "B 0.000 0.000 0.000; N 0.840 1.008 0.570; H 1.496 0.846 1.307; H 0.869 1.943 0.210; C -2.198 0.611 -3.059; C -1.742 -0.334 -1.953; C -1.238 -1.625 -2.606; C -2.938 -0.632 -1.049; N -0.685 0.341 -1.213; H -1.369 0.846 -3.732; H -2.575 1.544 -2.633; H -2.995 0.160 -3.653; H -2.026 -2.098 -3.196; H -0.898 -2.354 -1.868; H -0.394 -1.409 -3.264; H -3.732 -1.127 -1.612; H -3.332 0.298 -0.634; H -2.661 -1.273 -0.212; H -0.370 1.178 -1.671; C -0.302 -3.194 2.052; C 0.298 -1.802 1.887; C 1.823 -1.927 1.931; C -0.196 -0.920 3.033; N -0.156 -1.285 0.602; H 0.001 -3.638 3.002; H 0.031 -3.856 1.249; H -1.393 -3.146 2.032; H 2.170 -2.574 1.124; H 2.151 -2.351 2.883; H 2.315 -0.961 1.811; H 0.142 -1.313 3.995; H -1.287 -0.888 3.035; H 0.163 0.104 2.935; H -0.633 -1.979 0.058"}}, {"species": "Me2C=CH2", "name": "isobutene", "formula": "C4H8", "smiles": "C=C(C)C", "spin": "singlet"}], "run_times": ["search over shapes, conformers and spins, with the learned potential OrbMol-v2, 3 runs (12 to 46 atoms): 18 to 504 s each on 4 vCPUs (AMD EPYC, Intel Xeon).", "PBE0-D3(BJ) relaxations and vibrations, in the DFT code, 2 runs (34 to 46 atoms): 169 to 371 s each on 16 vCPUs (AMD EPYC).", "single points in four functionals, with PBE0's charges and bond orders, in the DFT code, 3 runs (34 to 46 atoms): 174 to 428 s each on 16 vCPUs (AMD EPYC).", "PBE0-D3(BJ) relaxations and vibrations, in the DFT code (12 atoms): 16 s on 4 vCPUs (AMD EPYC).", "single points in four functionals, with PBE0's charges and bond orders, in the DFT code (12 atoms): 53 s on 4 vCPUs (AMD EPYC).", "CCSD(T) in a triple-zeta basis, and MP2 in a quadruple-zeta one, in the DFT code, 3 runs (34 to 46 atoms): 62 to 182 s each on one H200.", "CCSD(T) in a triple-zeta basis, and MP2 in a quadruple-zeta one, in the DFT code (12 atoms): 16 s on 8 vCPUs (AMD EPYC).", "search for the saddle point, with the learned potential OrbMol-v2 (46 atoms): 2,351 s on 4 vCPUs (AMD EPYC).", "PBE0-D3(BJ) saddle search and vibrations, in the DFT code (46 atoms): 403 s on 16 vCPUs (AMD EPYC)."]}